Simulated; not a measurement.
{"material": "amorphous Fe₇₃Al₁₈Ta₉", "nominal_atomic_percent": {"Al": 18.0, "Fe": 73.0, "Ta": 9.0}, "how_its_cells_were_made": "The learned potential PET-OMat-S 1.0 cooled 4 melts of about 100 atoms (starting temperature 1900 to 2400 K) at 23 to 80 K/ps, with its pressure corrected to DFT's, to 45% of their starting temperature, and then to 300 K in a few ps. VASP, in r²SCAN at one k-point, with collinear spin from a ferromagnetic start, then relaxed each glass's atoms and volume at 0 K. So fast a quench leaves more disorder than a real glass has, and the composition may really crystallise or unmix.", "cell": "Number 2 of 4. One cell's values scatter about the glass's.", "atoms_in_the_cell": {"Al": 19, "Fe": 75, "Ta": 9}, "structure": {"method": "A learned potential's quench, relaxed in r²SCAN by VASP.", "cubic_cell_side_angstrom": 11.015, "positions_angstrom": {"Al": [[10.94, 0.49, 2.14], [7.07, 3.18, 6.96], [7.24, 7.64, 5.84], [0.95, 9.28, 3.51], [0.42, 9.86, 10.66], [9.45, 1.98, 3.8], [8.6, 5.0, 0.2], [8.17, 9.89, 6.81], [7.25, 7.84, 3.01], [6.0, 1.72, 1.01], [6.59, 9.26, 9.49], [0.89, 7.86, 6.58], [5.06, 8.23, 0.41], [2.47, 7.27, 4.56], [5.57, 3.54, 3.32], [4.29, 2.56, 7.55], [2.28, 4.67, 6.36], [10.76, 3.22, 9.93], [4.43, 6.65, 6.39]], "Fe": [[4.26, 3.45, 10.2], [3.21, 2.93, 4.51], [3.4, 8.97, 6.48], [5.94, 10.3, 5.2], [1.21, 6.23, 10.44], [9.77, 0.69, 10.74], [9.46, 3.36, 6.03], [3.23, 0.26, 7.82], [4.96, 4.21, 5.84], [1.86, 3.84, 0.3], [4.16, 1.19, 3.13], [7.91, 3.14, 2.15], [1.79, 9.38, 8.4], [5.21, 7.21, 8.95], [1.6, 4.81, 3.74], [0.04, 7.94, 9.01], [5.66, 8.89, 7.19], [6.5, 2.73, 9.32], [1.06, 1.39, 0.16], [7.28, 0.47, 10.17], [3.27, 9.8, 4.13], [2.64, 7.0, 8.4], [0.62, 0.7, 8.62], [3.63, 3.93, 1.96], [4.18, 9.42, 9.03], [10.5, 9.89, 7.56], [7.26, 9.73, 0.89], [7.35, 7.26, 0.42], [10.59, 1.15, 6.22], [0.83, 7.85, 1.24], [2.61, 8.44, 10.65], [3.2, 8.12, 2.27], [6.26, 5.8, 4.61], [4.27, 4.95, 8.21], [0.29, 6.84, 3.36], [5.65, 1.95, 5.36], [6.44, 5.57, 7.36], [1.51, 2.56, 2.44], [4.74, 1.14, 9.67], [9.48, 7.74, 7.07], [0.64, 3.04, 4.93], [8.27, 2.64, 10.8], [3.78, 0.53, 5.55], [7.95, 10.21, 3.82], [9.34, 6.63, 2.1], [8.41, 0.75, 1.68], [3.89, 5.39, 3.98], [4.98, 8.05, 4.41], [2.06, 4.52, 8.96], [8.72, 6.04, 4.35], [7.26, 5.38, 2.45], [10.92, 5.58, 5.48], [2.61, 10.95, 10.11], [0.27, 3.13, 7.54], [8.03, 1.14, 5.69], [4.75, 10.63, 0.36], [8.64, 5.49, 6.59], [1.6, 0.8, 4.15], [3.41, 1.8, 0.7], [6.81, 1.26, 3.49], [1.99, 1.88, 6.56], [0.02, 5.16, 1.23], [1.41, 10.43, 6.12], [5.89, 4.29, 0.84], [9.06, 9.55, 9.7], [10.19, 10.74, 4.45], [10.06, 4.35, 3.34], [8.65, 4.16, 8.68], [7.62, 3.67, 4.57], [9.89, 7.2, 10.87], [2.35, 2.24, 9.27], [5.08, 6.45, 2.23], [2.29, 5.97, 1.78], [6.35, 5.09, 9.7], [10.23, 2.77, 1.32]], "Ta": [[6.08, 0.46, 7.64], [2.47, 10.56, 1.62], [5.4, 9.98, 2.67], [8.1, 6.93, 8.89], [8.92, 1.46, 8.29], [9.67, 8.33, 4.64], [3.85, 5.84, 10.75], [9.56, 9.14, 1.81], [10.88, 5.6, 8.13]]}}, "density": {"method": "The volume that VASP's r²SCAN gave after the learned potential's quench.", "known_error": "Against 31 measured amorphous metals it was 3% high on average, and its root-mean-square error in a change was 9%.", "g_per_cm3": 7.86}}